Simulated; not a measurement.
{"material": "amorphous Co₅₈B₂₈W₉Ta₅", "nominal_atomic_percent": {"B": 28.0, "Co": 58.0, "Ta": 5.0, "W": 9.0}, "how_its_cells_were_made": "The learned potential PET-OMat-S 1.0 cooled 4 melts of about 100 atoms (starting temperature 3300 to 3900 K) at 91 to 110 K/ps, with its pressure corrected to DFT's, to 45% of their starting temperature, and then to 300 K in a few ps. VASP, in r²SCAN at one k-point, with collinear spin from a ferromagnetic start, then relaxed each glass's atoms and volume at 0 K. So fast a quench leaves more disorder than a real glass has, and the composition may really crystallise or unmix.", "cell": "Number 2 of 4. One cell's values scatter about the glass's.", "atoms_in_the_cell": {"B": 28, "Co": 59, "Ta": 5, "W": 9}, "structure": {"method": "A learned potential's quench, relaxed in r²SCAN by VASP.", "cubic_cell_side_angstrom": 10.046, "positions_angstrom": {"B": [[7.36, 1.57, 9.29], [4.86, 1.36, 5.02], [7.79, 6.94, 4.79], [0.68, 4.76, 9.64], [9.01, 2.08, 9.95], [5.18, 3.0, 1.62], [3.3, 5.6, 4.38], [3.75, 3.96, 8.85], [8.15, 9.91, 2.07], [2.04, 4.06, 4.36], [6.72, 0.44, 3.09], [2.14, 7.33, 2.29], [7.78, 5.55, 0.79], [3.82, 0.63, 8.57], [2.6, 1.89, 6.47], [2.97, 7.48, 8.43], [4.81, 5.0, 5.12], [9.05, 7.77, 9.57], [1.59, 4.49, 1.13], [9.67, 2.43, 3.2], [5.02, 7.5, 0.71], [9.8, 4.67, 6.19], [6.88, 5.7, 8.75], [8.5, 5.27, 5.07], [9.43, 9.25, 3.18], [4.08, 8.52, 5.46], [5.04, 9.99, 6.02], [3.75, 2.47, 2.61]], "Co": [[0.43, 0.94, 9.1], [2.62, 2.26, 8.43], [6.88, 2.46, 7.49], [1.08, 2.8, 0.15], [1.71, 2.93, 2.57], [7.87, 3.23, 3.69], [5.11, 9.68, 3.94], [1.3, 9.06, 2.31], [8.6, 0.98, 7.71], [0.86, 9.61, 4.53], [7.06, 7.33, 10.01], [5.51, 4.36, 7.91], [9.85, 3.26, 8.22], [3.88, 6.41, 2.03], [1.04, 1.8, 4.49], [8.26, 9.82, 9.99], [7.46, 3.71, 9.54], [6.8, 0.92, 5.52], [4.48, 9.29, 9.83], [2.7, 7.68, 4.17], [9.69, 8.95, 8.01], [1.88, 5.44, 2.92], [5.87, 3.36, 5.58], [3.33, 3.37, 0.77], [4.44, 4.37, 3.14], [3.49, 4.05, 6.74], [0.86, 0.87, 6.8], [6.29, 9.13, 1.47], [1.29, 5.16, 7.68], [0.95, 7.13, 8.76], [0.49, 9.04, 0.24], [3.02, 0.22, 5.46], [8.59, 0.87, 3.79], [8.96, 5.7, 9.09], [6.64, 5.12, 4.14], [8.63, 8.03, 1.67], [8.48, 5.74, 2.85], [7.65, 7.75, 7.9], [4.07, 8.94, 7.4], [3.41, 2.64, 4.66], [6.46, 6.71, 2.11], [6.25, 8.44, 5.89], [1.3, 3.33, 6.19], [5.71, 2.19, 3.48], [7.39, 8.58, 3.66], [6.69, 4.25, 1.94], [0.02, 4.2, 4.14], [5.08, 7.04, 8.63], [2.64, 7.86, 0.36], [2.13, 9.48, 8.58], [8.03, 4.45, 7.21], [9.95, 1.12, 1.61], [3.84, 8.79, 2.13], [2.81, 0.66, 3.18], [9.34, 6.64, 6.53], [1.54, 5.71, 5.42], [4.56, 1.71, 6.96], [4.76, 0.94, 1.66], [2.67, 5.54, 9.69]], "Ta": [[1.52, 8.18, 6.43], [6.29, 9.85, 8.15], [0.04, 7.13, 3.98], [0.37, 6.51, 1.09], [8.73, 9.21, 5.75]], "W": [[2.5, 0.75, 0.66], [7.33, 1.89, 1.45], [5.18, 2.18, 9.48], [5.21, 5.13, 0.29], [8.93, 2.45, 5.79], [6.49, 6.09, 6.46], [3.79, 6.54, 6.51], [9.32, 3.9, 1.43], [5.18, 7.06, 4.09]]}}, "density": {"method": "The volume that VASP's r²SCAN gave after the learned potential's quench.", "known_error": "Against 31 measured amorphous metals it was 3% high on average, and its root-mean-square error in a change was 9%.", "g_per_cm3": 10.4}}